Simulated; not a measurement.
{"formula": "GeSi", "space_group": "F-43m", "property": "point defect", "of": {"defect": "Gd on Si's site"}, "method": {"name": "DD-RSH-CAM supercell at one k-point, with the atoms relaxed from where r²SCAN left them after a search in PBEsol, and corrected for its size, with r²SCAN's changes of energy in a larger supercell of 256 atoms, with the 4f electrons of Gd held in the core, as many as Gd³⁺ has", "program": "VASP 6.6.1, with our DFT code for the band gap and the permittivities, our DFT code for the step to the valence-band top, and pydefect 0.10.1 for the correction", "known_error": "This sort of defect wasn't checked systematically, but donors' levels deeper than 0.1 eV were 0.4 eV from measured ones on average, and anion vacancies' 0.2 eV; any level at which the 4f shell of Gd gains or loses an electron is missing, and so is any charge that needs one; those tests had no larger supercell and no relaxation in the hybrid. This method failed a later check on impurities of many sorts, though it would have passed without the cases in Ge. It missed 6 of 24 measured levels, and we allowed at most a fifth. With each missed one put at a band edge, it was off by 19% of the gap on average, and a guess of mid-gap by 28%. That leaves out 82 more, which it hadn't settled or hadn't been run for. Of the 17 in hosts other than Ge it missed 3, and was off by 14%, against that guess's 25%. Any check of this hybrid's levels against measurement, here or in the notes, used r²SCAN's step from the supercell's highest filled level to the valence-band top. None was repeated with the hybrid's own step, which is used here. That step is calculated in our DFT code, and is taken to be the same in VASP. None of our checks against measurement used the larger supercell that is used here, or its k-point."}, "notes": ["Charges from +1 to −1 were calculated, in a supercell of 54 atoms whose images lie 11.8 Å apart. There, at one mean-value k-point, away from Γ, VASP relaxed nine defect structures with PBEsol, and then, with r²SCAN, the best at each charge that the defect held. A relaxation stops, often at its first step in the second functional, once it is predicted to gain under 4 meV more in the first or 8 meV in the second, and that gain is counted. One that runs out of steps may have up to 50 meV left. The size correction (after Kumagai and Oba) uses a static permittivity of 13.0.", "The 4f electrons of Gd are held in the core, so any band edge, level or trapping that they would bring is left out."], "caution": "Some of these results are doubtful; see the notes after them.", "values": {"host_band_gap_eV": 1.01, "stable_charges": [1, 0, -1], "transition_levels": [{"charges": "+1/0", "above_valence_band_eV": 0.32, "below_conduction_band_eV": 0.68}, {"charges": "0/-1", "above_valence_band_eV": 0.41, "below_conduction_band_eV": 0.6}]}, "structure": {"cell": {"a": 5.545}, "sites": [["Ge", "4a", 0, 0, 0], ["Si", "4c", 0.25, 0.25, 0.25]], "relaxed_in": "r²SCAN", "starting_structure": "a calculated one from the Materials Project"}, "ground_state": {"method": "r²SCAN", "program": "our DFT code", "energy_above_hull_meV_per_atom": 13, "magnetic_order": "none"}, "notes_on_the_results": {"notes": ["VASP then relaxed the perfect cell and three of the defect's structures in DD-RSH-CAM, on the same lattice. The perfect cell's atoms hardly moved. The valence-band top is the perfect cell's highest level, moved by DD-RSH-CAM's own step from its k-point to the true top, and the gap of 1.0 eV is DD-RSH-CAM's by our DFT code. The step from the perfect cell's highest filled level to the valence-band top is 0.23 eV, by two DD-RSH-CAM runs in our DFT code on r²SCAN's structures: the perfect supercell at its one k-point, and the crystal's own cell on a k-mesh. Having only one k-point shifts that level, usually downwards through the exact exchange, and counting the step from it cancels that error. DD-RSH-CAM's share of exact exchange falls from 100% at short range to 8% at long range, which is the inverse of the crystal's electronic permittivity, and is half way between at 0.4 Å.", "With r²SCAN, VASP also relaxed the states that come within 1 eV of being stable in a larger supercell, of 256 atoms whose images lie 19.2 Å apart, and corrected them likewise. That changed their energies by +0.91 eV at +1, +0.53 eV at 0 and +0.30 eV at −1. That cell is body-centred cubic, and its one k-point, the zone's corner P, at (¼, ¼, ¼), keeps the whole symmetry of a tetrahedral site. The first cell's k-point doesn't, and so it splits degenerate levels, and can lower a defect's energy and distort it falsely. So a distortion that is described here may be partly or wholly false. DD-RSH-CAM wasn't run in that cell, and its energies at those charges are given the same changes. A still larger cell might move a level by up to as much again, either way.", "The structure changes from the first supercell to the larger, by about 0.3 Å at a charge of 0. So that change of energy includes a change of form, which the hybrid may not share, and the levels beside such a charge are less sure.", "As the Fermi level rises through the gap, the defect's charge goes from +1 to 0, then −1. (+1/0) lies 0.32 eV above the valence-band top and 0.68 eV below the conduction-band bottom. (0/−1) lies 0.41 eV above the valence-band top and 0.60 eV below the conduction-band bottom.", "At a charge of −1, it has 4 Ge at 2.72 to 2.89 Å and 2 Si at 3.13 Å, where Si had 4 Ge at 2.40 Å, and lies 1.1 Å off the site, and one Ge atom has moved 1.5 Å away from the defect's site, and two Ge have formed a bond of 2.84 Å. At a charge of 0, with one unpaired electron and 54% of the atoms' spin on two Ge and one Gd, it has 4 Ge at 2.69 to 2.86 Å and 2 Si at 3.21 Å, where Si had 4 Ge at 2.40 Å, and lies 1.0 Å off the site, and one Ge atom has moved 1.2 Å away from the defect's site, and two Ge have formed a bond of 2.88 Å. At a charge of +1, it has 4 Ge at 2.68 to 2.88 Å, where Si had 4 Ge at 2.40 Å, and lies 1.1 Å off the site, and 2 Ge atoms have moved 0.7 Å away from the defect's site.", "The defect's own relaxation in DD-RSH-CAM gained 0.01 eV at +1, 0.01 eV at 0 and 0.01 eV at −1.", "No figures are given for its capture of an electron at a charge of 0, since the atoms' relaxation between the two charges was calculated only in the first supercell, whose k-point can distort them falsely.", "This Gd has no valence electron left to give once the defect's charge is −1, so at +1 the further holes are on the host's atoms. At a charge of +1 and 0 the larger supercell changed the energy by far more than is usual, which may come from the first cell's k-point or from a change of structure, so the energies and levels there are less sure. Only the nearest neighbours are listed, so longer bonds may be left out.", "The charge 0 is stable by only 0.04 eV, which is within this method's error, so it may not be stable at all.", "Another form of this crystal is 5 meV per atom lower, so this one may be unstable to a distortion that this supercell can't hold.", "The remaining notes are on the crystal's structure and ground state.", "At its size, the gap in r²SCAN is typically 20 to 40% too narrow, by our tests, and can be under half the real one."]}, "run_times": {"this_property": ["Our DFT code, r²SCAN DFPT permittivity and Born charges with their ground state (2 atoms, 7×7×7 k-mesh, 10×10×10 k-mesh for the density and further k-points of its own for the field's response): 20 s on 4 vCPUs (Intel Xeon Platinum 8488C).", "Our DFT code, RPA@r²SCAN dielectric matrix at one q-point with its ground state (2 atoms, 2×2×2 k-mesh, 383 empty bands, 150 eV screening cutoff): 2 s on 4 vCPUs (AMD EPYC).", "Our DFT code, DD-RSH-CAM single point (2 atoms, 7×7×7 k-mesh): 4 s on 16 vCPUs (AMD EPYC).", "Our DFT code, DD-RSH-CAM's screened stand-in single point with band energies (2 atoms, 7×7×7 k-mesh, bands at 3 k-points): 7 s on 16 vCPUs (AMD EPYC).", "Our DFT code, r²SCAN single point (2 atoms, 6×6×6 k-mesh): 2 s on 4 vCPUs (AMD EPYC 9R05).", "Our DFT code, HSE06 single point with band energies (2 atoms, 7×7×7 k-mesh, bands at 3 k-points): 6 s on 16 vCPUs (AMD EPYC).", "Our DFT code, r²SCAN single point with band energies (2 atoms, 432 k-points, bands at 4 k-points): 3 s on 4 vCPUs (Intel Xeon 6975P-C).", "Our DFT code, r²SCAN DFPT Γ-point phonons, permittivity and Born charges with their ground state (2 atoms, 7×7×7 k-mesh, 10×10×10 k-mesh for the density and further k-points of its own for the field's response): 12 s on 4 vCPUs (Intel Xeon 6975P-C).", "pydefect, finite-size charge corrections, 14 runs: 2 to 5 s each on 4 vCPUs (AMD EPYC), summing to 41 s.", "Our DFT code, DD-RSH-CAM single point of the perfect supercell for the step to the valence-band top (54 atoms, 1 k-point): 11 s on 16 vCPUs (Intel Xeon).", "Our DFT code, DD-RSH-CAM single point with band edges for the step to the valence-band top (2 atoms, 576 k-points): 10 s on 16 vCPUs (Intel Xeon).", "Its runs, timed or not, include those on the perfect crystal, and the semilocal search for the defect's structures."]}}